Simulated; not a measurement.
{"formula": "TaFe5", "space_group": "F-43m", "property": "optical response and colour of a metal", "method": {"name": "r²SCAN", "program": "dft", "known_error": "In our tests on 21 metals, its reflectance near 633 nm missed the measured one by 4 percentage points in the median, but by 19 to 28 in copper, TiN and AuAl₂, and in an earlier test by 38 in VN."}, "notes": ["The spectrum is that of independent particles, without local fields or spin–orbit coupling. The free electrons' damping isn't calculated, but taken as 0.1 eV. The transitions between bands are smeared by 0.1 eV, and their lifetimes, which would smooth peaks and dips, are left out.", "A reflectance is a flat surface's at normal incidence, and the colour is that of its mirror reflection in daylight. They and ε are means over polarisations. The film is free-standing and has that mean ε, and the sunlight is AM1.5G. The sphere is far smaller than the wavelength, and a value for a range is a mean over photon energy.", "These are the figures of the magnetic order that is given, and can change much with that order. The plasma energy and colour can be far off if the moments are false.", "The lowest plasmon is taken as the first energy at which ε₁ rises through zero with an ε₂ under 2, or under 5 if that zero is sharp. The strongest peak of energy loss can lie far higher. Over 8 eV ε₁ often grazes zero, so the plasmon can be many eV wide, and another zero could have counted. Its energy hasn't been tested against measurement.", "The remaining notes are on the crystal's structure and ground state.", "r²SCAN can give a metal moments that are too large, or that the real one lacks, and can choose the wrong order."], "structure": {"cell": {"a": 6.742}, "sites": [["Ta", "4a", 0, 0, 0], ["Fe", "4c", 0.25, 0.25, 0.25], ["Fe", "16e", 0.6247, 0.6247, 0.6247]], "relaxed_in": "r²SCAN", "starting_structure": "a calculated one from the Alexandria database"}, "values": {"unscreened_plasma_energy_of_free_electrons_eV": 3.94, "lowest_plasmon_eV": 9.53, "interband_onset_eV": null, "reflectance_percent": {"450 nm": 50, "550 nm": 62, "633 nm": 61, "650 nm": 61}, "permittivity_at_633_nm": {"ε1": -0.59, "ε2": 32}, "interband_ε2": {"0.5 eV": 34, "0.75 eV": 53, "1 eV": 47, "1.25 eV": 33, "1.5 eV": 35, "2 eV": 31, "3 eV": 18, "5 eV": 9.3}, "plasmonic_quality_−ε1/ε2_at_633_nm": 0.02, "colour_CIELAB": {"L*": 82, "a*": -3, "b*": 9, "C*": 9}, "sunlight_absorbed_by_an_opaque_piece_percent": 40, "daylight_through_a_10_nm_film_percent": 17, "absorption_of_a_small_sphere_in_water_um2_per_um3": {"400 to 700 nm": 13, "700 to 1350 nm": 3.6}, "mean_interband_ε2_from_800_to_2500_nm": 42}, "ground_state": {"method": "r²SCAN", "program": "dft", "energy_above_hull_meV_per_atom": 0, "magnetic_order": "ferrimagnetic"}, "notes_on_the_results": {"notes": ["The mean ε₁ first rises through zero at 0.51 eV, but with an ε₂ of 46 that is too damped to count as a plasmon. The lowest zero that is sharp, or has little loss, is the plasmon at 9.53 eV.", "Up to 8 eV, the mean ε₂ of the transitions between bands has a local peak of 58 at 0.8 eV. It is already over 1 at 0.3 eV, the lowest energy that is looked at, so no onset is given. A clear window, in which it stays under 1 just above the plasmon, is looked for only where the plasmon lies under 5 eV.", "The absorption of a small sphere of it in water has no strong, clear peak between 0.5 and 5 eV, but rises to 53 μm² per μm³ by 5 eV. The sphere's plasmon needs ε₁ near −3.5 and a small ε₂."]}, "run_times": {"this_property": ["r²SCAN single point with independent-particle optics (6 atoms, 11×11×11 k-mesh, 108 bands, k·p interpolation between the k-points, spin-polarised): 97 s on 4 vCPUs (AMD EPYC)."]}}